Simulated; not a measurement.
{"formula": "Li2TeI6", "space_group": "R-3", "property": "band gap", "method": {"name": "HSE06, without phonons or spin–orbit coupling, but for the values that name the coupling", "program": "dft", "known_error": "In our tests on 150 semiconductors to which it gave 1 to 4 eV, HSE06 missed the measured gap by 0.3 eV on average, and was up to about 1 eV too narrow in ionic ones."}, "notes": ["HSE06's band edges were sought on its k-mesh, at points where the ground state's bands lie at or near their edges, and where its own levels pointed to a narrower gap. So a place that symmetry doesn't fix is usually taken from those bands, and is only rough.", "The change that spin–orbit coupling makes to the gap is from HSE06 made self-consistent with it.", "In our tests on 16 gaps under 4 eV, HSE06 with the coupling was 0.2 eV narrower than measured on average, and it can be 1 eV narrower in an ionic crystal.", "Coordinates of k are in the reciprocal axes of the conventional cell."], "values": {"band_gap_eV": 2.57, "gap_type": "indirect, but nearly direct", "valence_top_at": "near k = (0, 0.24, 0.33)", "conduction_bottom_at": "near k = (0.19, 0.1, 0.17)", "least_direct_gap_eV": 2.59, "least_direct_gap_at": "near k = (0.14, 0.14, 0.25)", "band_gap_with_spin_orbit_eV": 2.06, "gap_type_with_spin_orbit": "indirect", "least_direct_gap_with_spin_orbit_eV": 2.15}, "structure": {"cell": {"a": 7.284, "c": 20.431}, "sites": [["Li", "6c", 0, 0, 0.3326], ["Te", "3a", 0, 0, 0], ["I", "18f", -0.0002, 0.3365, 0.7502]], "relaxed_in": "r²SCAN+rVV10", "starting_structure": "a calculated one, made by putting other elements into a structure from the Materials Project or the Crystallography Open Database and relaxing it with the learned potential PET-OMat"}, "ground_state": {"method": "r²SCAN+rVV10", "program": "dft", "energy_above_hull_meV_per_atom": 0, "band_gap_eV": 2.17, "band_gap_with_spin_orbit_eV": 1.69, "magnetic_order": "none"}, "notes_on_the_results": {"notes": ["At their nearest, the two edges' k-points lie 0.17 Å⁻¹ apart."]}, "run_times": {"this_property": ["HSE06 single point with band energies, 2 runs (9 atoms): 39 s (50 k-points, bands at 5 k-points) and 46 s (16 k-points, bands at 4 k-points) on 16 vCPUs (Intel Xeon).", "HSE06+SOC single point with band energies (9 atoms, 16 k-points, bands at 4 k-points): 5.8 min on 16 vCPUs (Intel Xeon).", "Together these used 1.9 vCPU-hours."]}}